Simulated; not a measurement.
{"material": "amorphous In₆₆Sn₃₄ oxide", "family": "amorphous oxide semiconductors", "design": {"base": "In", "second": "Sn", "second_percent": 34, "third": null, "third_percent": 0, "fourth": null, "fourth_percent": 0}, "nominal_atomic_percent": {"In": 24.72, "O": 62.55, "Sn": 12.73}, "method": "One cell of this glass, which learned potentials quenched from the melt and DFT then relaxed. One cell's values scatter about the glass's. Springs kept the hot anions from pairing. So fast a quench leaves more disorder than a real glass has, and the composition may really crystallise or unmix. VASP then calculated the cells in r²SCAN+rVV10 at one k-point, without spin. A cell counts as relaxed if no force is over 0.15 eV/Å. A learned potential proposes how the ions follow a strain or a field, and directions in which it slides are pinned. That can leave one cell's modulus a fifth too high. The moduli are Voigt's averages, an upper bound. Neighbours are counted within 1.32 times the cation's usual distance to its three nearest anions, and their means are over the cations. The mean bond length averages each kind of bond's median. The formation energy is from the elements' crystals and molecules, whose runs had their own cutoff and k-meshes, with no correction. The electrons' responses are plain r²SCAN's. ε∞ is from our DFT code, by perturbation theory on a 3×3×3 mesh, with the cells as VASP had relaxed them. The ions' part of κ is VASP's, with Born charges from a finite field at one k-point. The spectrum is VASP's, of independent electrons on a 3×3×3 mesh, with the empty bands raised by HSE06's shift. Tauc's line is fitted where α is 30,000 to 200,000 per cm, and no gap is given where it ends well below the cells' lowest transitions. The index is at 633 nm, from our DFT code's ε∞, with that spectrum's dispersion.", "check_against_measurements": {"summary": "Against measurements on dense films and bulk glasses of oxides and oxynitrides, this method's mean error, and its root-mean-square error in a change, were: density 1% low and 5% (45 cases); Young's modulus 18% low and 21% (29 cases); index 1% high and 3% (34 cases); dielectric constant κ 3% low and 37% (76 cases); Tauc gap 13% low and 23% (31 cases, and 1 with no value). Over amorphous materials of all sorts, they were 1% high and 2% for 50 bond lengths, and 1% high and 13% for 53 coordination numbers. No formation energy or thermal conductivity was compared. Those cases had ε∞ from VASP's finite field at one k-point, so the index and κ with our DFT code's ε∞ haven't been compared with measurements.", "properties": {"density": {"bar": "met", "least_change_taken_as_resolved": "12%"}, "Young's modulus": {"bar": "missed, with an error in a change of 21% (23% among films), against a bar of 11% and 64% for predicting no change", "least_change_taken_as_resolved": "26%"}, "refractive index": {"bar": "missed, with an error in a change of 4.1% among films, against a bar of 3.5% and 19% for predicting no change", "least_change_taken_as_resolved": "7%"}, "dielectric constant κ": {"bar": "missed, with an error in a change of 37% (45% among films), against a bar of 15% and 90% for predicting no change", "least_change_taken_as_resolved": "57%"}, "mean bond length": {"bar": "missed, with an error in a change of 2.7% among films, against a bar of 2% and 22% for predicting no change", "least_change_taken_as_resolved": "4%"}, "mean coordination number": {"bar": "missed, with an error in a change of 13% (15% among films), against a bar of 10% and 69% for predicting no change", "least_change_taken_as_resolved": "17%"}}}, "atoms_in_the_cell": {"In": 26, "O": 65, "Sn": 13}, "density_g_per_cm3": 6.728, "youngs_modulus_gpa": 100.585, "mean_coordination": 5.564, "mean_bond_length_angstrom": 2.123, "formation_energy_ev_per_atom": -1.767, "static_dielectric_constant": 16.268, "refractive_index": 2.165, "bulk_modulus_gpa": 100.497, "shear_modulus_gpa": 37.724, "electronic_dielectric_constant": 4.404, "hse06_gap_between_levels_at_gamma_ev": 2.232, "failures": [], "structure_from_the_learned_potential": {"cubic_cell_side_angstrom": 11.139, "positions_angstrom": {"In": [[8.002, 6.153, 0.182], [7.988, 9.379, 10.847], [3.002, 4.554, 9.164], [9.016, 2.93, 9.119], [9.242, 0.066, 7.292], [7.198, 6.459, 4.889], [6.033, 0.591, 2.272], [7.998, 3.456, 2.881], [10.886, 5.648, 9.147], [8.054, 8.161, 7.869], [1.946, 5.983, 1.198], [4.259, 7.13, 6.667], [2.361, 3.064, 2.765], [5.523, 9.314, 4.647], [5.353, 7.584, 9.653], [9.226, 0.931, 0.513], [6.919, 1.231, 5.595], [6.233, 1.851, 9.927], [11.034, 7.651, 6.631], [10.727, 0.936, 3.525], [10.321, 5.829, 3.486], [2.22, 7.704, 3.967], [2.121, 9.939, 6.325], [5.382, 10.35, 7.893], [5.225, 7.116, 1.742], [4.883, 4.2, 4.474]], "O": [[8.682, 2.231, 6.745], [10.954, 0.673, 8.301], [5.28, 2.603, 5.822], [4.926, 11.05, 5.897], [2.863, 6.11, 5.327], [2.021, 10.81, 9.91], [3.227, 7.068, 2.354], [6.114, 5.341, 0.82], [2.8, 3.364, 4.806], [6.475, 7.986, 6.352], [0.98, 8.45, 10.79], [3.625, 0.042, 0.764], [6.717, 4.802, 3.693], [7.326, 10.3, 4.319], [4.65, 5.843, 8.47], [8.166, 1.171, 9.813], [3.57, 8.683, 5.336], [2.251, 0.083, 4.654], [11.107, 5.65, 5.589], [4.072, 8.083, 0.045], [9.839, 7.021, 8.134], [1.82, 9.54, 1.99], [9.528, 4.004, 4.226], [6.998, 3.467, 8.771], [0.446, 2.914, 5.948], [2.739, 3.463, 7.353], [6.685, 7.809, 0.347], [1.535, 5.755, 7.97], [7.175, 6.521, 9.035], [1.277, 1.279, 2.474], [6.134, 2.344, 0.931], [8.15, 5.21, 6.537], [1.781, 2.603, 9.572], [9.326, 9.089, 6.427], [0.632, 5.233, 10.934], [4.738, 10.146, 2.855], [7.103, 1.765, 3.62], [5.88, 7.517, 3.637], [7.567, 10.898, 1.046], [0.46, 7.175, 2.448], [9.356, 7.919, 0.492], [0.941, 9.114, 7.821], [4.076, 1.563, 3.371], [10.579, 10.514, 0.19], [9.324, 9.695, 9.058], [9.858, 0.155, 5.16], [7.202, 0.046, 7.246], [4.154, 8.657, 8.129], [3.069, 2.645, 0.859], [9.641, 2.222, 2.135], [3.439, 5.318, 11.059], [9.225, 4.777, 10.325], [0.778, 8.66, 5.081], [9.114, 5.048, 1.8], [10.402, 2.413, 10.725], [4.745, 0.507, 9.413], [0.756, 4.421, 2.316], [6.687, 9.214, 9.166], [10.583, 3.796, 8.073], [2.523, 0.789, 7.108], [9.017, 7.396, 4.193], [4.502, 3.094, 9.947], [5.507, 5.484, 6.047], [10.139, 10.007, 2.822], [4.012, 4.433, 2.584]], "Sn": [[10.942, 8.829, 1.369], [3.621, 1.484, 5.483], [2.919, 11.127, 2.737], [2.724, 9.451, 0.112], [6.499, 5.066, 7.784], [3.151, 1.407, 10.394], [9.701, 3.881, 6.172], [1.732, 4.676, 6.114], [0.163, 10.021, 9.446], [4.72, 3.891, 0.751], [9.104, 9.451, 4.458], [1.121, 2.135, 7.754], [10.534, 3.956, 0.788]]}}, "structure_relaxed_by_dft": {"cubic_cell_side_angstrom": 11.118, "positions_angstrom": {"In": [[7.997, 6.131, 0.155], [7.941, 9.354, 10.84], [2.992, 4.545, 9.147], [9.015, 2.915, 9.089], [9.201, 0.055, 7.304], [7.19, 6.452, 4.885], [6.025, 0.586, 2.266], [7.967, 3.453, 2.838], [10.881, 5.644, 9.13], [8.035, 8.133, 7.865], [1.952, 5.994, 1.175], [4.223, 7.112, 6.65], [2.362, 3.069, 2.746], [5.507, 9.297, 4.638], [5.321, 7.55, 9.635], [9.233, 0.922, 0.521], [6.909, 1.232, 5.586], [6.231, 1.829, 9.885], [11.008, 7.635, 6.613], [10.738, 0.965, 3.566], [10.298, 5.816, 3.472], [2.2, 7.727, 3.933], [2.116, 9.927, 6.322], [5.355, 10.308, 7.872], [5.226, 7.048, 1.754], [4.886, 4.183, 4.452]], "O": [[8.669, 2.238, 6.762], [10.929, 0.665, 8.29], [5.275, 2.609, 5.837], [4.903, 11.033, 5.883], [2.831, 6.12, 5.295], [2.021, 10.779, 9.896], [3.228, 7.066, 2.345], [6.139, 5.291, 0.82], [2.795, 3.368, 4.79], [6.443, 7.983, 6.35], [0.992, 8.406, 10.786], [3.624, 0.046, 0.771], [6.71, 4.802, 3.682], [7.309, 10.294, 4.319], [4.634, 5.821, 8.449], [8.167, 1.157, 9.8], [3.55, 8.678, 5.321], [2.217, 0.106, 4.652], [11.073, 5.633, 5.574], [4.085, 8.084, 0.062], [9.818, 7.001, 8.122], [1.822, 9.514, 2.005], [9.484, 3.998, 4.207], [6.995, 3.462, 8.766], [0.436, 2.887, 5.904], [2.721, 3.461, 7.334], [6.668, 7.769, 0.355], [1.543, 5.77, 7.934], [7.158, 6.487, 9.019], [1.275, 1.283, 2.453], [6.139, 2.327, 0.921], [8.132, 5.197, 6.525], [1.774, 2.591, 9.555], [9.294, 9.069, 6.421], [0.659, 5.2, 10.902], [4.723, 10.131, 2.856], [7.065, 1.783, 3.616], [5.891, 7.512, 3.627], [7.57, 10.876, 1.066], [0.456, 7.167, 2.445], [9.335, 7.907, 0.501], [0.931, 9.09, 7.807], [4.069, 1.572, 3.378], [10.592, 10.499, 0.195], [9.3, 9.67, 9.057], [9.825, 0.174, 5.173], [7.161, 0.075, 7.263], [4.107, 8.632, 8.121], [3.066, 2.641, 0.844], [9.634, 2.22, 2.14], [3.464, 5.328, 11.027], [9.225, 4.758, 10.291], [0.759, 8.665, 5.067], [9.107, 5.045, 1.78], [10.407, 2.397, 10.698], [4.732, 0.489, 9.391], [0.76, 4.426, 2.318], [6.657, 9.181, 9.151], [10.599, 3.784, 8.049], [2.512, 0.793, 7.11], [9.006, 7.39, 4.188], [4.499, 3.079, 9.904], [5.482, 5.477, 6.027], [10.139, 10.01, 2.829], [4.018, 4.437, 2.563]], "Sn": [[10.918, 8.817, 1.374], [3.611, 1.496, 5.489], [2.908, 11.114, 2.742], [2.726, 9.431, 0.126], [6.473, 5.042, 7.762], [3.148, 1.396, 10.366], [9.684, 3.873, 6.148], [1.726, 4.673, 6.086], [0.164, 9.998, 9.43], [4.722, 3.873, 0.73], [9.093, 9.448, 4.452], [1.098, 2.137, 7.738], [10.528, 3.935, 0.787]]}}, "run_times": ["melt and quench on the learned potential PET-MAD-S 1.6, 6 runs (96 to 104 atoms): 5,874 to 13,411 s each on 4 vCPUs (Intel Xeon).", "r²SCAN response to a field in our DFT code, 4 runs (96 to 104 atoms): 30 to 37 s each on one H100."]}